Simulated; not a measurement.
{"film": "amorphous AlN", "gas": "NH₃", "bond": "Al–N", "reaction": "Al–N + NH₃ → Al–NH₂ + H–N", "method": "Plane-wave PAW DFT in VASP 6.6.1, at Γ, in fixed periodic cells with one molecule and no spin. The learned potential PET-MAD, with D3(BJ), proposed paths from each bond's roomiest sides, chose the bonds that DFT repeats, and chose the optimiser's steps. r²SCAN+rVV10 converged every minimum and saddle on its own forces at 400 eV, and relaxed down both sides of each saddle. Vibrations, and the energies that an outcome or a doubt quotes, are also at those settings. The other energies are single points at those structures, at 600 eV and with harder PAW datasets for most non-metals, in r²SCAN+rVV10, r²SCAN, rev-vdW-DF2 and PBE0-D3(BJ), of which the last three may prefer other structures. The top and the products were also tried as a triplet and with opposed spins, in r²SCAN+rVV10.", "cells": "The film is modelled by 6 periodic cells, with no surface, which were chosen from 12 for a low energy and a wide gap. First the learned potential PET-MAD-S 1.6 quenched them from the melt at a median of about 100 K/ps, with springs to keep hot anions from pairing. r²SCAN, in an earlier build of our DFT code, then aged each by keeping whichever of over 100 local disturbances lowered it, and r²SCAN+rVV10 relaxed it to zero stress. This record uses 3 of them, with their atoms relaxed again in VASP.", "atoms_in_a_cell": {"Al": 54, "N": 54}, "check_against_measurements": "These reactions missed our check against the literature, which is thin, and covers only H₂O and H₂ at Si–O, Ge–O, Si–Si and Si–N. With zero-point energies, r²SCAN+rVV10's lowest energies of reaction were 0.5 to 1.6 eV under four measured enthalpies, in silica, a sodium silicate and amorphous silicon, with one sign right. That mean error of 1.1 eV, or 530% of their size, misses both our first mark of 35% and the looser 0.3 eV that replaced it. Looking afterwards, we found each measured value between our lowest and typical ones, so these quickly made cells' most strained bonds are probably weaker than those that such measurements see. Only two of three measured orders were right, as H₂ came out harder to free from silicon than from its nitride. Two barriers met their mark of 25% on average, which says little: H₂'s release from silicon was 36% too high, and SiO₂'s typical barrier for H₂O matched a value that a model only extrapolates from the growth of cracks.", "known_errors": "In 14 such reactions of small molecules, all four functionals put the top too low against CCSD(T), by 0.16 to 0.23 eV on average (12 to 18%). So their agreement doesn't bound the error, and a rate may be 10³ to 10⁴ times too high at 25 °C, though tunnelling would raise the true one. Their energies of reaction were 0.03 to 0.05 eV off (4 to 8%). At 26 bonds in films, none of them a sulphide or selenide, our second DFT code agreed in r²SCAN+rVV10 to about 0.01 eV (1 to 2%). So did a 2×2×2 mesh, but for In₂O₃ and silicon's Si–Si, where it was 0.05 to 0.08 eV higher (3 to 13%). The search can miss the molecule's lowest pose near a bond, which leaves a barrier too low. The rest is by the learned potential. In a cell twice as wide, tops moved by 0.05 eV on average (3%) and products by 0.08 eV (13%), mostly down. The choice of random bonds leaves a typical value unsure by about 0.2 eV (11% of a top, and 27% of an energy of reaction), and a lowest value depends on these cells' few most strained bonds. The search is less sure in a film with a metal. In three of six such cases, twice the effort found a top or products 0.3 to 0.4 eV lower (about half the lowest values' mean size). It moved medians by up to 0.4 eV (45% of their mean size) for H₂O, and by up to 1.9 eV (160%) for HBr in Al₂O₃, so a large molecule's typical values in a dense film mean little.", "definitions": "The molecule H–Y splits across one of the film's bonds M–X, to give M–Y and X–H. Here M is Al, X is N, and Y is the molecule's N. At a metal, Y usually ends among several cations, of which M is only one and needn't be the nearest, so a film's different bonds can give much the same products. Energies over the free gas include the strain of making room in a cell of fixed volume, which a surface would spare, and which can outweigh the bonds' own energies in a dense film or for a large molecule. The molecule reacts alone, inside the film. A second molecule, a surface, a charge or a radical can lower the barrier greatly. Other reactions, as where H goes to an atom that isn't bonded to M, weren't searched, and may be easier or end lower. These products too may lie lower once they have moved further apart. The top is the path's highest saddle, and the barrier counts from the lowest minimum found before it, which is usually the intact molecule near the bond or bound to M. Its way through the film to that minimum isn't included, and may be the slower step. The potential also proposed other forms of the molecule and of the products near the path's two ends, and the ways between those and the path weren't followed. The energy of reaction is that of the products' lowest form found. Where the film relaxed lower once the gas was taken away, energies count from that. Rates are for one bond, by harmonic transition-state theory, with no tunnelling or back reaction. Only the molecule, M, X and X's own H vibrate, none more softly than 60 cm⁻¹. A prefactor goes with the barrier as given, and so holds the zero-point term. The rate at 1 bar is the rate once there times the chance that a molecule is there, in equilibrium with an ideal gas, and free energies have each gas at 1 bar. The film needn't last at these temperatures.", "search": "The cells have 648 such bonds. The potential searched 24 at random, and 24 more whose tops or products were their cell's lowest in a quicker look at the rest. At the random ones it found a saddle at 11, other bonds reacting too or instead at 3, the molecule falling apart once it was put there at 3, no path at 3, products that didn't last at 3 and the molecule splitting at another bond first at 1. Those counts aren't DFT's.", "summary_eV": {"the lowest top over the free gas": {"r²SCAN+rVV10": 0.01, "r²SCAN": 0.33, "rev-vdW-DF2": 0.15, "PBE0-D3(BJ)": -0.19, "note": "Of the 6 bonds studied, the molecule falls apart from a start with the bond already open at 1. The lowest start from which it falls apart lies about 4.5 eV over the free gas, in r²SCAN+rVV10. M and X stay bonded."}, "the barrier at the bond with the lowest top": {"r²SCAN+rVV10": 0.11, "r²SCAN": 0.11, "rev-vdW-DF2": 0.11, "PBE0-D3(BJ)": 0.14, "note": "Of the 6 bonds studied, the molecule falls apart from a start with the bond already open at 1. M and X stay bonded."}, "the lowest energy of reaction": {"r²SCAN+rVV10": -0.77, "r²SCAN": -0.52, "rev-vdW-DF2": -0.23, "PBE0-D3(BJ)": -1.07, "note": "M and X stay bonded. With the gas taken from the path's start, the film relaxes to a form 1.19 eV over its first, so energies over the bare film may be too high by as much, and the barrier off by as much."}, "a typical top over the free gas": {"r²SCAN+rVV10": 3.57, "r²SCAN": 3.86, "rev-vdW-DF2": 3.67, "PBE0-D3(BJ)": 3.24, "note": "It's over 2 bonds. The potential found a path of this reaction's own at only 14 of 24 random bonds. Of the 3 typical bonds studied, the molecule falls apart from a start with the bond already open at 1. M and X stay bonded at 2 of them. A doubt at one of them: With the gas taken from the path's start, the film relaxes to a form 0.88 eV over its first, so energies over the bare film may be too high by as much, and the barrier off by as much."}, "a typical barrier": {"note": "None is given at a metal, where it would mostly measure dragging a bound molecule from another cation to a crowded bond."}, "a typical energy of reaction": {"r²SCAN+rVV10": 2.24, "r²SCAN": 2.51, "rev-vdW-DF2": 2.46, "PBE0-D3(BJ)": 1.87, "note": "It's over 3 bonds. The potential found a path of this reaction's own at only 14 of 24 random bonds. M and X stay bonded at 2 of them. A doubt at one of them: With the gas taken from the path's start, the film relaxes to a form 0.88 eV over its first, so energies over the bare film may be too high by as much, and the barrier off by as much. A doubt at one of them: With the gas taken from the path's start, the film relaxes to a form 0.19 eV over its first, so energies over the bare film may be too high by as much."}}, "methods_agree_on": {"the sign of the lowest energy of reaction": true, "the sign of a typical energy of reaction": true, "the order of the bonds' tops": true, "the order of their energies of reaction": true}, "bonds": [{"cell": 1, "atoms_M_and_X": [12, 69], "chosen_for": "low products", "outcome": "The path has one saddle. With the final settings and zero-point energies next to no barrier is left, so it has no rate. The products' lowest form is 0.72 eV under the path's own end. M and X stay bonded in the products.", "over_the_free_gas_and_the_bare_film_eV": {"before the top": {"r²SCAN+rVV10": 0.61, "r²SCAN": 0.85, "rev-vdW-DF2": 1.08, "PBE0-D3(BJ)": 0.28}, "top": {"r²SCAN+rVV10": 0.71, "r²SCAN": 0.95, "rev-vdW-DF2": 1.19, "PBE0-D3(BJ)": 0.42}, "products": {"r²SCAN+rVV10": -0.77, "r²SCAN": -0.52, "rev-vdW-DF2": -0.23, "PBE0-D3(BJ)": -1.07}}, "barrier_eV": {"r²SCAN+rVV10": 0.1, "r²SCAN": 0.1, "rev-vdW-DF2": 0.11, "PBE0-D3(BJ)": 0.14}, "r²SCAN+rVV10": {"zero-point_energies_to_add_eV": {"before the top": 0.14, "top": 0.01, "products": 0.16}, "top's_imaginary_wavenumber_with_the_rest_of_the_film_held_per_cm": 871, "bare_film": {"M's_neighbours_Å": "N 1.86, N 1.94, N 1.95, N 2.09", "X's_neighbours_Å": "Al 1.86, Al 1.93, Al 2.03, Al 2.40", "angles_at_X_from_M_degrees": [94, 101, 139], "distances_Å": {"M–X": 1.86}, "Bader_charges": {"M": 2.39, "X": -2.36}, "gap_at_Γ_eV": {"r²SCAN+rVV10": 2.92, "PBE0-D3(BJ)": 4.45}}, "before the top": {"distances_Å": {"M–X": 1.85, "M–Y": 2.54, "Y–H": 1.06, "X–H": 1.72}, "Bader_charges": {"M": 2.4, "X": -2.34, "Y": -1.59, "H": 0.48}, "Y's_neighbours_Å": "H 1.04, H 1.05, H 1.06, Al 1.90, Al 2.54", "other_bonds_changed": {"made": {"Al–N(X)": 2, "Al–N": 3, "Al–N(Y)": 1}, "parted": {"Al–N": 2, "Al–N(X)": 2}}, "gap_at_Γ_eV": {"r²SCAN+rVV10": 3.23, "PBE0-D3(BJ)": 4.76}}, "top": {"distances_Å": {"M–X": 1.87, "M–Y": 2.4, "Y–H": 1.24, "X–H": 1.36}, "Bader_charges": {"M": 2.41, "X": -2.25, "Y": -1.6, "H": 0.46}, "other_bonds_changed": {"made": {"Al–N(X)": 2, "Al–N": 3, "Al–N(Y)": 1}, "parted": {"Al–N": 2, "Al–N(X)": 2}}, "gap_at_Γ_eV": {"r²SCAN+rVV10": 3.25, "PBE0-D3(BJ)": 4.77}}, "products": {"distances_Å": {"M–X": 1.94, "M–Y": 1.95, "Y–H": 3.57, "X–H": 1.03}, "Bader_charges": {"M": 2.43, "X": -2.03, "Y": -1.63, "H": 0.35}, "Y's_neighbours_Å": "H 1.02, H 1.02, Al 1.90, Al 1.95", "other_bonds_changed": {"made": {"Al–N(X)": 2, "Al–N": 3, "Al–N(Y)": 1}, "parted": {"Al–N": 2, "Al–N(X)": 2}}, "gap_at_Γ_eV": {"r²SCAN+rVV10": 3.25, "PBE0-D3(BJ)": 4.78}}, "atoms_about_M_at_the_top_Å": "Al(M) 0.00 0.00 0.00; N(X) 1.43 -0.66 -1.00; N -0.22 -1.55 1.06; H(H) 0.68 0.15 -1.79; N -1.99 0.02 -0.16; N 1.23 1.48 0.54; H -1.13 0.59 -1.67; N(Y) -0.28 0.78 -2.25; Al 2.44 0.05 0.73; Al -1.84 -0.85 1.57; Al -0.46 -2.96 -0.19; H -0.52 0.27 -3.11; Al 1.74 2.76 -0.82; Al 1.65 -2.19 -2.14; Al 3.04 0.02 -1.72; Al -0.47 2.62 -2.57; N 1.14 -3.53 -0.93; N 2.78 1.82 -2.17; N 4.01 0.17 -0.16; N -2.24 2.68 -2.93; N 3.36 -1.60 -2.65; Al -2.62 1.19 -3.94; N 0.59 2.85 -4.06; N -1.21 0.46 -5.06", "rates": {"25 °C": {"free_energy_of_reaction_eV": -0.13}, "400 °C": {"free_energy_of_reaction_eV": 0.56}, "900 °C": {"free_energy_of_reaction_eV": 1.43}}}, "doubts": ["Some of these results are doubtful; see the notes after them."], "notes_on_the_results": {"doubts": ["With the gas taken from the path's start, the film relaxes to a form 1.19 eV over its first, so energies over the bare film may be too high by as much, and the barrier off by as much."]}}, {"cell": 1, "atoms_M_and_X": [38, 88], "chosen_for": "being typical", "outcome": "The path has one saddle. The barrier counts from another minimum of the molecule's, which lies 0.34 eV under the path's start. M and X stay bonded in the products.", "over_the_free_gas_and_the_bare_film_eV": {"before the top": {"r²SCAN+rVV10": 2.24, "r²SCAN": 2.51, "rev-vdW-DF2": 2.48, "PBE0-D3(BJ)": 1.85}, "top": {"r²SCAN+rVV10": 2.98, "r²SCAN": 3.25, "rev-vdW-DF2": 3.18, "PBE0-D3(BJ)": 2.64}, "products": {"r²SCAN+rVV10": 1.93, "r²SCAN": 2.2, "rev-vdW-DF2": 2.22, "PBE0-D3(BJ)": 1.57}}, "barrier_eV": {"r²SCAN+rVV10": 0.74, "r²SCAN": 0.75, "rev-vdW-DF2": 0.7, "PBE0-D3(BJ)": 0.79}, "r²SCAN+rVV10": {"zero-point_energies_to_add_eV": {"before the top": 0.16, "top": 0.01, "products": 0.12}, "top's_imaginary_wavenumber_with_the_rest_of_the_film_held_per_cm": 1206, "bare_film": {"M's_neighbours_Å": "N 1.84, N 1.85, N 1.88, N 1.93", "X's_neighbours_Å": "Al 1.81, Al 1.84, Al 1.88, Al 1.92", "angles_at_X_from_M_degrees": [85, 126, 129], "distances_Å": {"M–X": 1.84}, "Bader_charges": {"M": 2.41, "X": -2.4}, "gap_at_Γ_eV": {"r²SCAN+rVV10": 2.92, "PBE0-D3(BJ)": 4.45}}, "before the top": {"distances_Å": {"M–X": 1.88, "M–Y": 2.01, "Y–H": 1.02, "X–H": 3.64}, "Bader_charges": {"M": 2.44, "X": -2.38, "Y": -1.4, "H": 0.4}, "Y's_neighbours_Å": "H 1.01, H 1.02, H 1.03, Al 2.01", "other_bonds_changed": {"made": {"Al–N": 2}, "parted": {"Al–N": 1}}, "gap_at_Γ_eV": {"r²SCAN+rVV10": 3.0, "PBE0-D3(BJ)": 4.55}}, "top": {"distances_Å": {"M–X": 1.92, "M–Y": 2.35, "Y–H": 1.33, "X–H": 1.32}, "Bader_charges": {"M": 2.43, "X": -2.25, "Y": -1.54, "H": 0.43}, "other_bonds_changed": {"made": {"Al–N": 1, "Al–N(Y)": 1}, "parted": {"Al–N": 1}}, "gap_at_Γ_eV": {"r²SCAN+rVV10": 3.08, "PBE0-D3(BJ)": 4.58}}, "products": {"distances_Å": {"M–X": 2.04, "M–Y": 2.0, "Y–H": 2.74, "X–H": 1.03}, "Bader_charges": {"M": 2.44, "X": -2.05, "Y": -1.59, "H": 0.37}, "Y's_neighbours_Å": "H 1.02, H 1.02, Al 1.93, Al 2.00", "other_bonds_changed": {"made": {"Al–N": 1, "Al–N(Y)": 1}, "parted": {"Al–N": 1}}, "gap_at_Γ_eV": {"r²SCAN+rVV10": 3.09, "PBE0-D3(BJ)": 4.59}}, "atoms_about_M_at_the_top_Å": "Al(M) 0.00 0.00 0.00; H(H) 1.79 0.31 -0.12; N -1.37 1.19 -0.36; N -0.03 -1.30 1.32; N 0.03 -0.10 -1.90; N(X) 1.25 1.42 0.34; H 1.35 -1.40 -1.15; N(Y) 2.07 -0.86 -0.68; Al 0.06 2.37 -0.88; H 2.46 -1.41 0.09; Al -1.74 0.70 -2.15; Al 0.56 2.74 1.70; Al 2.97 2.08 0.20; N 0.07 3.80 0.18; Al 3.35 -0.30 -2.01; N 3.27 -1.38 1.87; N 1.90 -3.65 0.25; N 3.99 0.90 -0.71; Al 4.21 -0.05 0.96; N 3.61 1.50 1.91; Al 3.10 -3.49 -1.32; N 4.10 -2.01 -2.23", "rates": {"25 °C": {"log10_prefactor_per_s": 15.2, "log10_rate_once_there_per_s": 2.7, "log10_rate_at_1_bar_per_s": -45.7, "its_range_over_the_methods": [-50.3, -40.0], "free_energy_of_reaction_eV": 2.52}, "400 °C": {"log10_prefactor_per_s": 14.0, "log10_rate_once_there_per_s": 8.4, "log10_rate_at_1_bar_per_s": -17.9, "its_range_over_the_methods": [-20.0, -15.4], "free_energy_of_reaction_eV": 3.19}, "900 °C": {"log10_prefactor_per_s": 13.6, "log10_rate_once_there_per_s": 10.5, "log10_rate_at_1_bar_per_s": -8.3, "its_range_over_the_methods": [-9.5, -6.8], "free_energy_of_reaction_eV": 4.03}}}, "doubts": ["Some of these results are doubtful; see the notes after them."], "notes_on_the_results": {"doubts": ["With the gas taken from the path's start, the film relaxes to a form 0.88 eV over its first, so energies over the bare film may be too high by as much, and the barrier off by as much."]}}, {"cell": 1, "atoms_M_and_X": [54, 65], "chosen_for": "being typical", "outcome": "The path has one saddle. With the final settings and zero-point energies next to no barrier is left, so it has no rate. The products' lowest form is 0.54 eV under the path's own end. M and X stay bonded in the products.", "over_the_free_gas_and_the_bare_film_eV": {"before the top": {"r²SCAN+rVV10": 4.06, "r²SCAN": 4.35, "rev-vdW-DF2": 4.04, "PBE0-D3(BJ)": 3.7}, "top": {"r²SCAN+rVV10": 4.16, "r²SCAN": 4.46, "rev-vdW-DF2": 4.16, "PBE0-D3(BJ)": 3.83}, "products": {"r²SCAN+rVV10": 1.76, "r²SCAN": 2.06, "rev-vdW-DF2": 1.86, "PBE0-D3(BJ)": 1.42}}, "barrier_eV": {"r²SCAN+rVV10": 0.1, "r²SCAN": 0.11, "rev-vdW-DF2": 0.12, "PBE0-D3(BJ)": 0.13}, "r²SCAN+rVV10": {"zero-point_energies_to_add_eV": {"before the top": 0.14, "top": 0.02, "products": 0.16}, "top's_imaginary_wavenumber_with_the_rest_of_the_film_held_per_cm": 450, "bare_film": {"M's_neighbours_Å": "N 1.86, N 1.89, N 1.90, N 1.98", "X's_neighbours_Å": "Al 1.85, Al 1.90, Al 1.92, Al 1.95", "angles_at_X_from_M_degrees": [112, 116, 121], "distances_Å": {"M–X": 1.9}, "Bader_charges": {"M": 2.41, "X": -2.4}, "gap_at_Γ_eV": {"r²SCAN+rVV10": 2.92, "PBE0-D3(BJ)": 4.45}}, "before the top": {"distances_Å": {"M–X": 4.22, "M–Y": 1.84, "Y–H": 1.05, "X–H": 1.56}, "Bader_charges": {"M": 2.4, "X": -2.31, "Y": -1.5, "H": 0.46}, "Y's_neighbours_Å": "H 1.02, H 1.05, H 1.05, Al 1.84", "other_bonds_changed": {"made": {"Al–N": 1, "Al–N(X)": 1}}, "gap_at_Γ_eV": {"r²SCAN+rVV10": 2.86, "PBE0-D3(BJ)": 4.4}}, "top": {"distances_Å": {"M–X": 4.16, "M–Y": 1.84, "Y–H": 1.25, "X–H": 1.22}, "Bader_charges": {"M": 2.41, "X": -2.23, "Y": -1.53, "H": 0.46}, "other_bonds_changed": {"made": {"Al–N": 1, "Al–N(X)": 1}}, "gap_at_Γ_eV": {"r²SCAN+rVV10": 2.91, "PBE0-D3(BJ)": 4.42}}, "products": {"distances_Å": {"M–X": 2.12, "M–Y": 1.87, "Y–H": 3.38, "X–H": 1.02}, "Bader_charges": {"M": 2.44, "X": -2.0, "Y": -1.67, "H": 0.36}, "Y's_neighbours_Å": "H 1.02, H 1.03, Al 1.86, Al 1.87", "other_bonds_changed": {"made": {"Al–N(Y)": 1}}, "gap_at_Γ_eV": {"r²SCAN+rVV10": 3.07, "PBE0-D3(BJ)": 4.6}}, "atoms_about_M_at_the_top_Å": "Al(M) 0.00 0.00 0.00; N 1.24 -1.35 0.07; N(Y) 0.80 1.48 0.74; N -0.31 0.95 -1.56; N -1.78 0.16 0.54; H 1.62 1.55 0.11; H 0.16 2.21 0.43; Al -1.89 1.56 -0.88; Al -0.68 -0.40 -2.76; H(H) 1.47 2.01 1.65; N 3.07 0.01 2.48; Al 1.64 0.84 3.53; Al 0.26 2.93 2.78; N 3.60 1.85 -0.23; N(X) 2.11 2.51 2.57; Al 3.54 1.76 1.71; N 0.28 4.65 2.00; N 0.73 2.25 4.50; Al 2.08 3.51 4.44; Al 2.11 5.42 2.06; N 4.92 2.95 2.38; N 2.88 5.06 3.67; Al 4.36 3.99 3.83", "rates": {"25 °C": {"free_energy_of_reaction_eV": 2.4}, "400 °C": {"free_energy_of_reaction_eV": 3.08}, "900 °C": {"free_energy_of_reaction_eV": 3.96}}}}, {"cell": 2, "atoms_M_and_X": [4, 107], "chosen_for": "a low top", "outcome": "The path has one saddle. The molecule rests on another atom than M, and the barrier includes its move from there, where it may split more easily. With the final settings and zero-point energies next to no barrier is left, so it has no rate.", "over_the_free_gas_and_the_bare_film_eV": {"before the top": {"r²SCAN+rVV10": 0.58, "r²SCAN": 0.88, "rev-vdW-DF2": 0.8, "PBE0-D3(BJ)": 0.3}, "top": {"r²SCAN+rVV10": 0.62, "r²SCAN": 0.91, "rev-vdW-DF2": 0.85, "PBE0-D3(BJ)": 0.35}, "products": {"r²SCAN+rVV10": 0.29, "r²SCAN": 0.57, "rev-vdW-DF2": 0.58, "PBE0-D3(BJ)": -0.01}}, "barrier_eV": {"r²SCAN+rVV10": 0.04, "r²SCAN": 0.04, "rev-vdW-DF2": 0.05, "PBE0-D3(BJ)": 0.06}, "r²SCAN+rVV10": {"zero-point_energies_to_add_eV": {"before the top": 0.13, "top": 0.02, "products": 0.15}, "top's_imaginary_wavenumber_with_the_rest_of_the_film_held_per_cm": 545, "bare_film": {"M's_neighbours_Å": "N 1.95, N 1.96, N 2.06, N 2.10, N 2.17", "X's_neighbours_Å": "Al 1.86, Al 1.88, Al 2.04, Al 2.06", "angles_at_X_from_M_degrees": [99, 116, 137], "distances_Å": {"M–X": 2.06}, "Bader_charges": {"M": 2.43, "X": -2.38}, "gap_at_Γ_eV": {"r²SCAN+rVV10": 2.69, "PBE0-D3(BJ)": 4.21}}, "before the top": {"distances_Å": {"M–X": 2.15, "M–Y": 2.7, "Y–H": 1.07, "X–H": 1.6}, "Bader_charges": {"M": 2.43, "X": -2.31, "Y": -1.52, "H": 0.46}, "Y's_neighbours_Å": "H 1.01, H 1.02, H 1.07, Al 1.92", "other_bonds_changed": {"made": {"Al–N(X)": 1, "Al–N(Y)": 1}, "parted": {"Al–N(X)": 1}}, "gap_at_Γ_eV": {"r²SCAN+rVV10": 2.77, "PBE0-D3(BJ)": 4.28}}, "top": {"distances_Å": {"M–X": 2.24, "M–Y": 2.63, "Y–H": 1.21, "X–H": 1.35}, "Bader_charges": {"M": 2.44, "X": -2.25, "Y": -1.55, "H": 0.46}, "other_bonds_changed": {"made": {"Al–N(X)": 1, "Al–N(Y)": 1}, "parted": {"Al–N(X)": 1}}, "gap_at_Γ_eV": {"r²SCAN+rVV10": 2.77, "PBE0-D3(BJ)": 4.28}}, "products": {"distances_Å": {"M–X": 2.7, "M–Y": 2.27, "Y–H": 1.66, "X–H": 1.03}, "Bader_charges": {"M": 2.43, "X": -2.08, "Y": -1.6, "H": 0.42}, "Y's_neighbours_Å": "H 1.02, H 1.02, Al 1.92, Al 2.27", "other_bonds_changed": {"made": {"Al–N(X)": 1, "Al–N(Y)": 1}, "parted": {"Al–N(X)": 1}}, "gap_at_Γ_eV": {"r²SCAN+rVV10": 2.76, "PBE0-D3(BJ)": 4.27}}, "atoms_about_M_at_the_top_Å": "Al(M) 0.00 0.00 0.00; N 0.38 0.60 1.79; N -1.37 -1.39 0.33; N 1.23 -1.52 -0.39; N 1.20 1.54 -0.63; H(H) -1.64 1.17 -0.39; N(X) -1.19 0.96 -1.64; H -1.93 0.54 1.30; N(Y) -2.18 1.30 0.69; Al 0.02 -2.62 0.42; Al 0.82 0.87 -2.44; Al 1.20 2.17 1.15; H -1.97 2.18 1.15; N 0.22 -0.81 -3.09; Al -1.57 -0.35 -2.81; Al 0.72 3.25 -1.39; Al -2.14 2.52 -1.99; N -2.27 -0.27 3.15; Al -3.92 1.02 -0.03; N -1.08 3.88 -1.25; N -3.87 2.52 -1.16; Al -4.07 0.67 2.86; N -4.85 1.72 1.44", "rates": {"25 °C": {"free_energy_of_reaction_eV": 0.91}, "400 °C": {"free_energy_of_reaction_eV": 1.58}, "900 °C": {"free_energy_of_reaction_eV": 2.44}}}}, {"cell": 2, "atoms_M_and_X": [8, 85], "chosen_for": "a low top", "outcome": "The path has one saddle. The molecule rests on another atom than M, and the barrier includes its move from there, where it may split more easily. With the final settings and zero-point energies next to no barrier is left, so it has no rate. M and X stay bonded in the products.", "over_the_free_gas_and_the_bare_film_eV": {"before the top": {"r²SCAN+rVV10": -0.1, "r²SCAN": 0.21, "rev-vdW-DF2": 0.04, "PBE0-D3(BJ)": -0.33}, "top": {"r²SCAN+rVV10": 0.01, "r²SCAN": 0.33, "rev-vdW-DF2": 0.15, "PBE0-D3(BJ)": -0.19}, "products": {"r²SCAN+rVV10": -0.3, "r²SCAN": 0.03, "rev-vdW-DF2": -0.19, "PBE0-D3(BJ)": -0.5}}, "barrier_eV": {"r²SCAN+rVV10": 0.11, "r²SCAN": 0.11, "rev-vdW-DF2": 0.11, "PBE0-D3(BJ)": 0.14}, "r²SCAN+rVV10": {"zero-point_energies_to_add_eV": {"before the top": 0.12, "top": -0.01, "products": 0.1}, "top's_imaginary_wavenumber_with_the_rest_of_the_film_held_per_cm": 609, "bare_film": {"M's_neighbours_Å": "N 1.81, N 1.85, N 1.86, N 1.97", "X's_neighbours_Å": "Al 1.85, Al 1.86, Al 1.90, Al 1.91", "angles_at_X_from_M_degrees": [86, 107, 162], "distances_Å": {"M–X": 1.86}, "Bader_charges": {"M": 2.39, "X": -2.41}, "gap_at_Γ_eV": {"r²SCAN+rVV10": 2.69, "PBE0-D3(BJ)": 4.21}}, "before the top": {"distances_Å": {"M–X": 1.91, "M–Y": 2.66, "Y–H": 1.07, "X–H": 1.58}, "Bader_charges": {"M": 2.4, "X": -2.36, "Y": -1.55, "H": 0.5}, "Y's_neighbours_Å": "H 1.02, H 1.04, H 1.07, Al 1.93", "other_bonds_changed": {"made": {"Al–N(Y)": 1}}, "gap_at_Γ_eV": {"r²SCAN+rVV10": 2.84, "PBE0-D3(BJ)": 4.35}}, "top": {"distances_Å": {"M–X": 1.95, "M–Y": 2.5, "Y–H": 1.3, "X–H": 1.24}, "Bader_charges": {"M": 2.41, "X": -2.29, "Y": -1.59, "H": 0.49}, "other_bonds_changed": {"made": {"Al–N(Y)": 1}, "parted": {"Al–N": 1}}, "gap_at_Γ_eV": {"r²SCAN+rVV10": 2.83, "PBE0-D3(BJ)": 4.34}}, "products": {"distances_Å": {"M–X": 2.02, "M–Y": 2.04, "Y–H": 2.1, "X–H": 1.04}, "Bader_charges": {"M": 2.42, "X": -2.16, "Y": -1.68, "H": 0.44}, "Y's_neighbours_Å": "H 1.02, H 1.03, Al 1.94, Al 2.04", "other_bonds_changed": {"made": {"Al–N(Y)": 1}, "parted": {"Al–N": 1}}, "gap_at_Γ_eV": {"r²SCAN+rVV10": 2.81, "PBE0-D3(BJ)": 4.32}}, "atoms_about_M_at_the_top_Å": "Al(M) 0.00 0.00 0.00; N 1.20 1.05 -0.83; N -1.46 1.13 -0.11; N 0.08 0.08 1.94; H(H) -0.76 -1.51 -0.97; N(X) -0.48 -1.88 0.18; N(Y) -0.75 -1.00 -2.16; Al -1.61 0.94 1.69; Al -0.92 -1.44 1.91; H 0.19 -0.81 -2.50; H -1.28 -0.14 -2.37; Al -0.27 2.65 -0.51; Al 2.71 1.12 0.18; Al -2.91 0.49 -1.03; Al 1.17 -2.89 0.26; N -3.55 -1.22 -0.79; Al -1.45 -3.60 0.08; N -2.73 0.84 -2.91; Al -1.42 -2.59 -2.98; Al 1.63 -2.35 -3.25; N 0.04 -4.27 1.02; N -1.24 -3.98 -1.73; N -0.04 -2.63 -4.22; Al -2.60 -0.36 -4.27", "rates": {"25 °C": {"free_energy_of_reaction_eV": 0.27}, "400 °C": {"free_energy_of_reaction_eV": 0.93}, "900 °C": {"free_energy_of_reaction_eV": 1.76}}}}, {"cell": 3, "atoms_M_and_X": [54, 62], "chosen_for": "being typical", "outcome": "With the bond already open, the molecule falls apart. It was let go from a structure that the potential had relaxed with the molecule held together, which is no minimum, and which r²SCAN+rVV10 at 400 eV puts about 4.5 eV over the free gas. ", "over_the_free_gas_and_the_bare_film_eV": {"products": {"r²SCAN+rVV10": 3.01, "r²SCAN": 3.28, "rev-vdW-DF2": 3.3, "PBE0-D3(BJ)": 2.63}}, "r²SCAN+rVV10": {"zero-point_energies_to_add_eV": {"products": 0.24}, "bare_film": {"M's_neighbours_Å": "N 1.85, N 1.86, N 2.00, N 2.06", "X's_neighbours_Å": "Al 1.96, Al 2.06, Al 2.07, Al 2.10, Al 2.22", "angles_at_X_from_M_degrees": [90, 96, 110, 154], "distances_Å": {"M–X": 2.06}, "Bader_charges": {"M": 2.39, "X": -2.44}, "gap_at_Γ_eV": {"r²SCAN+rVV10": 2.61, "PBE0-D3(BJ)": 4.14}}, "products": {"distances_Å": {"M–X": 3.09, "M–Y": 1.94, "Y–H": 1.96, "X–H": 1.02}, "Bader_charges": {"M": 2.4, "X": -1.96, "Y": -1.66, "H": 0.32}, "Y's_neighbours_Å": "H 1.02, H 1.02, Al 1.88, Al 1.94, Al 2.44", "other_bonds_changed": {"made": {"Al–N(Y)": 1, "Al–N": 1}, "parted": {"Al–N(X)": 1}}, "gap_at_Γ_eV": {"r²SCAN+rVV10": 2.88, "PBE0-D3(BJ)": 4.37}}, "atoms_about_M_in_the_products_Å": "Al(M) 0.00 0.00 0.00; N 0.25 1.71 0.64; N 0.33 -0.06 -1.83; N 0.84 -0.69 1.60; N(Y) -1.53 -0.96 0.71; H(H) -2.16 -0.14 -0.96; Al -0.19 0.83 2.28; H -1.34 -1.51 1.54; Al 0.92 -1.84 -1.62; H -2.09 -1.58 0.13; Al 0.27 -2.49 1.32; N -0.26 -2.84 -0.50; Al 2.63 -0.67 1.14; N 2.40 -1.70 -0.51; N(X) -3.01 0.27 -0.60; Al -3.08 -0.14 1.40; Al -0.92 -0.10 -3.28; N -1.87 0.40 2.92; Al -1.90 -2.92 -1.43; N -1.56 -1.83 -2.92; Al -2.99 1.85 -1.47; N -2.16 1.27 -3.08; N -1.07 -2.74 2.79; Al -4.20 -0.85 -1.42; N -3.64 -2.58 -1.10; N -3.95 -1.84 2.02; N -4.32 1.20 1.82; N -4.86 2.08 -1.05; Al -5.50 1.02 0.38; N -5.67 -0.70 -0.31", "rates": {"25 °C": {"free_energy_of_reaction_eV": 3.74}, "400 °C": {"free_energy_of_reaction_eV": 4.46}, "900 °C": {"free_energy_of_reaction_eV": 5.41}}}, "doubts": ["Some of these results are doubtful; see the notes after them."], "notes_on_the_results": {"doubts": ["With the gas taken from the path's start, the film relaxes to a form 0.19 eV over its first, so energies over the bare film may be too high by as much."]}}], "run_times": ["r²SCAN+rVV10 relaxation of the film alone, in VASP, 3 runs (108 atoms): 117 to 207 s each on 16 vCPUs (Intel Xeon).", "a search for the reaction's paths with the learned potential PET-MAD and D3(BJ), 3 runs (112 atoms): 5,917 to 7,490 s each on 8 vCPUs (AMD EPYC).", "r²SCAN+rVV10 search for the saddle and its two sides, in VASP, with the learned potential PET-MAD choosing the steps, 6 runs (112 atoms): 518 to 994 s each on 16 vCPUs (AMD EPYC).", "r²SCAN+rVV10 relaxation of the products, in VASP, with the learned potential PET-MAD choosing the steps, 6 runs (112 atoms): 98 to 190 s each on 16 vCPUs (AMD EPYC, Intel Xeon).", "single points in r²SCAN+rVV10, then rev-vdW-DF2, then r²SCAN, then PBE0-D3(BJ), in VASP, 20 runs (4 to 112 atoms): 165 to 1,432 s each on 16 vCPUs (AMD EPYC, Intel Xeon).", "r²SCAN+rVV10 vibrations of the reacting atoms, by finite differences, in VASP, 22 runs (108 to 112 atoms): 406 to 1,980 s each on 16 vCPUs (AMD EPYC, Intel Xeon).", "r²SCAN+rVV10 single points with no spin, opposed spins and as a triplet, in VASP, 11 runs (112 atoms): 338 to 1,063 s each on 16 vCPUs (AMD EPYC, Intel Xeon).", "r²SCAN+rVV10 relaxation of the film once the gas is taken out, in VASP, with the learned potential PET-MAD choosing the steps, 6 runs (108 atoms): 144 to 628 s each on 16 vCPUs (AMD EPYC, Intel Xeon).", "r²SCAN+rVV10 relaxation and vibrations of the free gas, in VASP (4 atoms): 650 s on 16 vCPUs (Intel Xeon)."]}